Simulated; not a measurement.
{"formula": "NaCa2LaSe4", "space_group": "P2/m", "property": "orbital make-up of the electronic states", "method": {"name": "r²SCAN+rVV10, with Löwdin's projections of the states", "program": "our DFT code", "known_error": "In our tests on 61 crystals, our DFT code and VASP agreed within 0.05 eV on a centre and 1 point on a share nine times in ten, but another choice of orbitals often changes a share by 10 to 60% of itself, and typically moves a centre by 0.1 eV, or by 0.3 for an early metal's d and 0.7 for a metal's p."}, "notes": ["Our DFT code projects the states on free atoms' orbitals, made orthogonal by Löwdin's method, and our own script averages over energy, so counts and shares are approximate.", "A shell's centre is the mean energy of the middle 80% of its filled states, over all its element's atoms, and its marks are the means around their 10% and 90% points. Its count includes its share of the bonds, so a formally empty shell has one too.", "Energies are from the valence-band top, and states are counted down to −12 eV, or −17 for La 5d and Se 4p. A shell may have gaps between its marks, so its centre is a mean and needn't be a level. Weight in a distant band can pull a mark far out, and the centre too.", "The shares of the highest filled and the lowest empty state are means over any states that are degenerate with them. Those within 0.3 eV can differ, since a flatter band nearby can outweigh that state.", "The rest of the states lies in shells that aren't named, such as most elements' outer s, or in no orbital, as between the atoms. Most metals' empty p shells aren't projected on, so their neighbours' counts and shares take in part of that weight.", "The empty d shell of Ca is projected on for the shares, and not for the counts.", "The d shells of Ca and La are wide enough to take in part of the neighbours' states, so their weight in the filled states can be too high.", "The f shell of La is empty in the free atom, so its count is mixed in from other states, and its weight in the filled states depends much on the projection.", "These states are calculated without spin–orbit coupling, which would split Se 4p.", "The remaining notes are on the crystal's structure and ground state.", "The gap in r²SCAN+rVV10 is typically 20 to 30% too narrow, by our tests."], "structure": {"cell": {"a": 7.251, "b": 4.26, "c": 7.315, "beta": 108.8}, "sites": [["Na", "1a", 0, 0, 0], ["Ca", "1f", 0, 0.5, 0.5], ["Ca", "1g", 0.5, 0, 0.5], ["La", "1e", 0.5, 0.5, 0], ["Se", "2m", 0.2484, 0, 0.7461], ["Se", "2n", 0.2566, 0.5, 0.2578]], "relaxed_in": "r²SCAN+rVV10", "starting_structure": "a calculated one from the Alexandria database"}, "values": {"filled_shells": {"La 5d": {"electrons_per_atom": 1.8, "centre_eV": null, "lower_mark_eV": null, "upper_mark_eV": -1.1}, "La 4f": {"electrons_per_atom": 0.2, "centre_eV": -1.11, "lower_mark_eV": -3.7, "upper_mark_eV": -0.4}, "Se 4p": {"electrons_per_atom": 5.1, "centre_eV": -1.5, "lower_mark_eV": -2.7, "upper_mark_eV": -0.5}}, "shares_within_0.3_eV_of_the_valence_band_top_percent": {"Se 4p": 92, "Ca 3d": 2, "La 4f": 2, "La 5d": 2, "the rest": 2}, "shares_within_0.3_eV_of_the_conduction_band_bottom_percent": {"La 5d": 63, "Ca 3d": 27, "Se 4p": 4, "La 4f": 2, "the rest": 4}, "shares_of_the_highest_filled_state_percent": {"Se 4p": 95, "La 4f": 3, "the rest": 1}, "shares_of_the_lowest_empty_state_percent": {"La 5d": 63, "Ca 3d": 31, "Se 4p": 2, "the rest": 4}}, "ground_state": {"method": "r²SCAN+rVV10", "program": "our DFT code", "energy_above_hull_meV_per_atom": 21, "magnetic_order": "none"}, "notes_on_the_results": {"notes": ["Part of La 5d lies far down, among the s bands, which pull its lower mark down to −10.8 eV, and can pull its centre too, which comes out at −2.82 eV, so neither is given as a value."]}, "run_times": {"this_property": ["Our DFT code, r²SCAN+rVV10 single point with density of states, 2 runs (8 atoms, 96 k-points, 832-point k-mesh for the density of states): 32 to 41 s each on 16 vCPUs (Intel Xeon).", "Of these, the runs added for the analysis of the shells (methods run: r²SCAN+rVV10) used 8.5 vCPU-minutes.", "Of these, the runs added for the analysis of the band edges (methods run: r²SCAN+rVV10) used 11 vCPU-minutes.", "A calculation may also rest on runs that weren't added for it."]}}